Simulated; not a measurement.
{"formula": "CaYAu2Ga4", "space_group": "Amm2", "property": "surface energy and work function", "of": {"face": "(0 1 1)", "terminations": ["Y, with Au at 0.45 Å beneath it as cut", "Ca, with Au at 0.45 Å beneath it as cut"]}, "method": {"name": "r²SCAN on a slab", "program": "dft", "known_error": "In our r²SCAN tests, work functions were 0.2 eV too low on average and up to 0.7 (37 faces of 16 crystals), and five elements' mean surface energies within 21% of measurement; compounds' are untested."}, "notes": ["The surface stress is rough: in our test on one face of a metal, it went from 0.8 to 1.9 N/m with the mesh and the thickness.", "The cut breaks 10.7 Au–Ga (2.72 to 2.73 Å), 10.7 Ca–Ga (3.04 to 3.40 Å), 10.7 Y–Ga (3.03 to 3.41 Å), 5.4 Ca–Au (3.01 to 3.10 Å) and 5.4 Y–Au (3.01 to 3.10 Å) bonds per nm², for the two new faces together.", "The slab's two sides differ, so its energy and stress are their means, and any pair of numbers is in the order of the terminations.", "The slab is bare and stoichiometric. A learned potential (PET-OMat) chose its cut and starting positions, from which r²SCAN relaxed it, with its middle held. A reconstruction may have been missed, and no other thickness was tried.", "The values leave out spin–orbit coupling."], "structure": {"cell": {"a": 6.649, "b": 4.491, "c": 10.291}, "sites": [["Ca", "2a", 0, 0, 0], ["Y", "2b", 0.5, 0, 0.1822], ["Au", "2a", 0, 0, 0.2925], ["Au", "2b", 0.5, 0, 0.8894], ["Ga", "4c", 0.1972, 0, 0.7125], ["Ga", "4c", 0.3039, 0, 0.4674]], "relaxed_in": "r²SCAN", "starting_structure": "a calculated one from the Open Quantum Materials Database", "slab": {"atoms": 24, "thickness_A": 12.3, "surface_cell": {"a": 5.61, "b": 6.65, "gamma": 90.0}}}, "values": {"mean_surface_energy_J_per_m2": 1.15, "work_function_eV": [2.96, 2.75], "mean_tensile_surface_stress_averaged_over_directions_N_per_m": 1.3, "outer_atoms_move_out_from_slab_middle_A": [{"Y": -0.26}, {"Ca": -0.09}]}, "ground_state": {"method": "r²SCAN", "program": "dft", "energy_above_hull_meV_per_atom": 11, "magnetic_order": "none"}, "notes_on_the_results": {"notes": ["Another cut of this face gives 1.22 J/m², as the mean of its two sides."]}, "run_times": {"this_property": ["The learned potential PET-OMat, first guess at the structure, which DFT may not use (8 atoms): 9 s on 4 vCPUs (AMD EPYC).", "The learned potential PET-OMat, screening and relaxations of candidate slabs, 3 runs (at most 112 atoms): from 40 s (1 face) to 3.1 min (13 faces) on 16 vCPUs (AMD EPYC), summing to 4.7 min.", "r²SCAN relaxation in a fixed cell, 6 runs (cell with vacuum): from 67 s (16 atoms, 81 k-points, 5 steps) to 2.5 min (32 atoms, 35 k-points, 6 steps) on 16 vCPUs, summing to 8.8 min.", "r²SCAN single point, 11 runs: from 27 s (8 atoms, 1,690 k-points) to 3.1 min (48 atoms, 50 k-points, cell with vacuum) on 16 vCPUs (Intel Xeon), summing to 15 min.", "Together these used 7.7 vCPU-hours.", "These runs were for 6 cuts of its faces together."]}}